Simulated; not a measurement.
{"formula": "AgCl", "space_group": "Fm-3m", "property": "a calculation that gave no result", "of": "relaxed structure and ground state", "method": {"name": "AM05", "program": "VASP 6.6.1", "in_general": "The crystal is relaxed with density functional theory in VASP, a plane-wave PAW code, using AM05, a GGA functional, with spin. DFT starts from a learned potential's guess (PET-MAD or PET-OMat) where that lies near the starting structure, and from the starting structure too where the guess goes far. A few collinear magnetic orders are tried wherever a moment survives, and the relaxation keeps the starting symmetry unless such an order lowers it. All this is at 0 K, for perfectly ordered crystals, without zero-point energy, spin–orbit coupling, a Hubbard U or long-range dispersion forces. VASP gives the energies, forces and stresses, and our own optimiser moves the atoms and the cell, with the stress corrected for the finite cutoff."}, "notes": ["Its times may leave out other runs that it had begun."], "structure": {"relaxed_in": null, "starting_structure": "a measured one from the Crystallography Open Database", "before_relaxation": {"space_group": "Fm-3m", "cell": {"a": 5.546}, "sites": [["Ag", "4a", 0, 0, 0], ["Cl", "4b", 0.5, 0.5, 0.5]]}}, "notes_on_the_results": {"notes": ["Elemental Cl couldn't be calculated in AM05, for the formation energy, and our set-up then gave none of the crystal's values."]}, "run_times": {"this_calculation": ["VASP, AM05 single point, 3 runs (2 atoms): from 11 s (5×5×5 k-mesh, spin-polarised, light settings) to 16 s (12×12×12 k-mesh) on 16 vCPUs (AMD EPYC), summing to 40 s.", "The learned potential PET-OMat, finite-difference Hessian to precondition DFT's relaxation (2 atoms): 8 s on 4 vCPUs (AMD EPYC).", "VASP, AM05 relaxation (2 atoms, 6×6×6 k-mesh, 3 steps): 22 s on 16 vCPUs (AMD EPYC).", "VASP, AM05 single point with band energies (2 atoms, 8×8×8 k-mesh, bands at 131 k-points): 19 s on 16 vCPUs (AMD EPYC).", "Together these used 22 vCPU-minutes."]}}